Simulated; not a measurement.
{"defect": "N in place of O", "place": "8.4 Å from the electrode's outer plane at interface 1, in the amorphous Al₂O₃", "stack": "amorphous Al₂O₃ between Ru(0001) electrodes", "series": ["N in place of O, in a stack of amorphous Al₂O₃ between Ru(0001) electrodes, by its depth", "Impurities in place of O in the middle of the oxide, in a stack of amorphous Al₂O₃ between Ru(0001) electrodes, by the element", "N in place of O in the middle of the oxide, for amorphous Al₂O₃ between electrodes, by the electrode"], "model": "The clean cell has 215 atoms and an area of 95 Å², with sides of 9.8 and 9.8 Å. It repeats the electrode and the oxide with no vacuum, so it's a shorted capacitor with two interfaces, whose outer planes of metal are 18.9 Å apart. The electrode is 5 atomic planes of hcp Ru(0001). It has r²SCAN's lattice. The oxide has its exact formula, with no further oxygen for the electrode. So thin a glass lies partly in layers along the electrodes. The learned potential PET-MAD melted the oxide and cooled it over 19 ps to its bulk's density, with springs that kept the electrode whole and the layers from mixing. r²SCAN took the lowest of 3 such stacks, tried 14 local disturbances on it (none of the last round lowered it by over 0.06 eV), and relaxed its atoms and period. It is one model, and a real interface has many structures. A barrier comes from a straight line through the oxide's inner potentials, extended towards the metal, though in a glass they can bend. ", "method": "Plane-wave PAW DFT, with waves that fade out about a cutoff of 510 eV and end at 561, a shifted 2×2×1 k-mesh and 0.2 eV of Gaussian smearing, extrapolated to none. The meta-GGA r²SCAN and the screened hybrid HSE06 each relaxed all the atoms, and the meta-GGA LAK is a single point on r²SCAN's structures. Each functional's last run had a search for lower electronic states, and a free spin unless a note says otherwise. A hybrid gives the oxide the widest gap of these, and is the least suited to the metal. The learned potential PET-MAD relaxed 16 starts at this site. r²SCAN relaxed 2 of the resulting forms, and then the lowest with its ions moved as for a higher and a lower charge. HSE06 began from r²SCAN's lowest, from any near rival of another charge, and with those moves if a level lay near the Fermi level. Before r²SCAN's lowest form was chosen, another learned potential relaxed 64 distortions of the best so far, and r²SCAN relaxed 2 of the new forms that it gave. The lattice is the clean stack's. Every formation energy includes r²SCAN's step to a 4×4×1 mesh, which is +0.03 eV. The oxide's band edges are its bulk's in the same functional, lined up by the potential at its inner atoms. A glass's lie in the tails of its bands. The cell is neutral, so any charge on the defect comes from the electrodes, whose Fermi level sets it. Every value is for this cell's 10.5 × 10¹³ defects per cm², with no correction to a lone defect. Inside the oxide that density favours smaller charges, lowers a positive defect's levels and raises a negative one's. No value has vibrations or temperature.", "known_errors": "Against 10 measured barriers for electrons, in stacks with stoichiometric interfaces, HSE06 was 1.34 eV off on average (42% of their size), mostly too low. That failed our check, as it did no better between like cases than predicting no change. Against 8 measured barriers for electrons, in stacks with oxidised interfaces, HSE06 was 0.80 eV off on average (25% of their size), mostly too low. That failed our check, as it did no better between like cases than predicting no change. A defect's shift of the barrier had the measured sign in 9 of 9 cases in HSE06, as a median over sites, though 7 of those medians were under 0.1 eV. No formation energy or size of a shift was checked. Where this model's barriers differ from a real gate's, a defect inside the oxide can take another charge there, and its energy differs by about its charge times that. In r²SCAN, doubling the cell's area (at one k-point) lowered the formation energies of charged defects inside the oxide by 0.07 to 0.21 eV in HfO₂ (four cases, averaging 3.5% of their mean size) and by 0.4 to 0.5 eV in SiO₂ (three, 23%). It moved two in amorphous Al₂O₃ by −0.1 and +0.7 eV, the second of which had rebuilt the small cell's glass, and two at an interface by up to 0.06 eV. A harder search, from other random starts, agreed within 0.02 eV in 22 of 23 sampled cases, and lowered one O vacancy in a glass by 1.4 eV (23%). Both used only PET-MAD. Further starts from another learned potential lowered 5 of 50 cases by over 0.1 eV, by a median of 0.4 eV (19%) and up to 4.8, and the method says whether this case had those. No search annealed, so a lower form can still be missed, above all in a glass.", "notes": ["In HSE06 and r²SCAN the bonding also changed over 5 Å from the defect (Al94–O116), which is particular to this model, and the bands' shifts include that dipole. Atoms there moved by up to 1.0 Å, so in another cell the energy could differ by half an eV or more.", "By a continuum model that is good to about a factor of two, with a charge of −1 its periodic copies raise the formation energy by roughly 0.2 eV, against a lone defect's between the same electrodes.", "With a free spin HSE06 makes a false magnet of this electrode (0.30 μB on its average atom), so its values here have no spin."], "conventions": "A formation energy exchanges atoms with N₂ molecules and O₂ molecules. Edges and peaks count from the Fermi level, and the near atoms' places from the defect, with z rising through the oxide from interface 1 to 2. The barrier runs from the Fermi level to the oxide's conduction edge, and HSE06's is for its own relaxed stack. The bands' shift fades towards a far electrode because the two are shorted. A peak is one in the density of Kohn–Sham states on the oxide's atoms near the defect, between −5 and +2.8 eV, and isn't a charge transition level. An orbital of both spins that lay wholly on those atoms would count as two states. The defect's charge state counts from the clean site, and is inferred from the count of electrons, the spin and the electrode's gain of Bader electrons, where those agree. Other charge states are given if they were found within 0.7 eV in r²SCAN, or 0.35 in HSE06. The electrode's gain is a tenth to four fifths of the charge, since the oxide's polarisation offsets part of it, and its outer layer can take part.", "the_site_in_the_clean_stack_in_r²SCAN": [{"atom": "O175", "bonds_angstrom": ["Al 1.81", "Al 1.85", "Al 1.85"], "bader_charge": -1.72}], "formation_energy_eV": {"HSE06": 3.44, "LAK": 3.49, "r²SCAN": 3.37}, "inferred_charge_state": {"HSE06": "−1", "LAK": "−1", "r²SCAN": "−1"}, "agreement_of_the_functionals": {"formation_energy": "the same sign in all, with a spread of 0.12 eV, or 3% of its mean size"}, "relaxed_structure": {"HSE06": {"bonds_angstrom": {"N216": {"Al144": 1.83, "Al168": 1.88, "Al155": 1.93, "Al147": 2.04}}, "new_bonds_between_host_atoms_angstrom": {"Al83–O108": 1.85, "Al87–O170": 1.97, "O89–Al156": 1.82, "O90–Al189": 1.81, "Al94–O116": 1.91, "O125–Al155": 2.07, "Al140–O202": 1.88}, "broken_bonds_angstrom": {"O89–Al155": 2.59, "O90–Al144": 2.86, "O108–Al174": 2.98, "O116–Al189": 3.18, "Al156–O202": 3.0, "Al168–O191": 2.86}, "largest_move_of_a_host_atom_angstrom": {"within 5 Å": 1.12, "beyond": 0.96}, "near_atoms_angstrom": {"N216": [0.0, 0.0, 0.0], "Al144": [-1.61, -0.09, 0.87], "Al168": [1.14, 0.87, -1.22], "Al155": [1.26, -0.97, 1.09], "Al147": [-0.95, -0.93, -1.54], "O195": [0.41, -0.13, -2.54], "O118": [-2.43, -0.96, -0.44], "O90": [0.06, -2.27, 1.66], "O191": [2.57, 0.49, 1.24], "O162": [2.09, -2.04, 0.04], "O125": [0.82, -0.09, 2.91], "O179": [0.95, 2.66, -1.1], "O111": [-1.94, 1.26, 1.99], "Al141": [1.53, 1.4], "O176": [-0.56, -2.72, -1.45], "O204": [0.54, 2.71, 1.77], "O198": [2.89, 0.7, -1.38]}}, "r²SCAN": {"bonds_angstrom": {"N216": {"Al144": 1.83, "Al168": 1.88, "Al155": 1.93, "Al147": 2.04}}, "new_bonds_between_host_atoms_angstrom": {"Al81–O202": 2.26, "Al83–O108": 1.85, "Al87–O170": 1.98, "O89–Al156": 1.82, "O90–Al189": 1.81, "Al94–O116": 1.91, "O125–Al155": 2.11, "Al140–O202": 1.9}, "broken_bonds_angstrom": {"O89–Al155": 2.54, "O90–Al144": 2.89, "O108–Al174": 2.9, "O116–Al189": 3.15, "Al156–O202": 3.0, "Al168–O191": 2.85}, "largest_move_of_a_host_atom_angstrom": {"within 5 Å": 1.08, "beyond": 0.92}}}, "other_minima_without_the_electronic_search": {"r²SCAN": [{"eV_higher": 0.54, "bonded_to": "four Al"}, {"eV_higher": 0.91, "bonded_to": "four Al"}, {"eV_higher": 1.16, "bonded_to": "four Al"}]}, "electrons": {"HSE06": {"those_edges_as_the_layer_of_defects_shifts_them_eV": {"valence": -2.54, "conduction": 2.9}, "peaks_that_it_adds_in_that_gap": "none found", "bader_electrons_gained_by_the_electrode": -0.47, "bader_charges": {"N216": -2.43, "Al144": 2.54, "Al168": 2.55, "Al155": 2.56, "Al147": 2.57}, "their_changes_from_the_clean_stack": {"Al144": -0.04, "Al168": -0.03, "Al155": -0.01, "Al147": -0.02}, "shift_of_the_oxide's_bands_eV_by_distance_from_that_interface": {"4 Å": 0.32, "6 Å": 0.55, "10 Å": 0.74, "13 Å": 0.52, "15 Å": 0.24}}, "LAK": {"those_edges_as_the_layer_of_defects_shifts_them_eV": {"valence": -1.79, "conduction": 2.69}, "peaks_that_it_adds_in_that_gap": "none found", "bader_electrons_gained_by_the_electrode": -0.47, "bader_charges": {"N216": -2.47, "Al144": 2.56, "Al168": 2.57, "Al155": 2.58, "Al147": 2.58}, "their_changes_from_the_clean_stack": {"Al144": -0.04, "Al168": -0.03, "Al155": 0.0, "Al147": -0.02}, "spin_on_the_near_atoms_muB": 0.0, "shift_of_the_oxide's_bands_eV_by_distance_from_that_interface": {"4 Å": 0.35, "6 Å": 0.61, "10 Å": 0.79, "13 Å": 0.53, "15 Å": 0.27}}, "r²SCAN": {"those_edges_as_the_layer_of_defects_shifts_them_eV": {"valence": -1.7, "conduction": 2.67}, "peaks_that_it_adds_in_that_gap": "none found", "bader_electrons_gained_by_the_electrode": -0.45, "bader_charges": {"N216": -2.45, "Al144": 2.55, "Al168": 2.56, "Al155": 2.57, "Al147": 2.58}, "their_changes_from_the_clean_stack": {"Al144": -0.04, "Al168": -0.03, "Al155": 0.0, "Al147": -0.02}, "spin_on_the_near_atoms_muB": 0.0, "shift_of_the_oxide's_bands_eV_by_distance_from_that_interface": {"4 Å": 0.34, "6 Å": 0.6, "10 Å": 0.77, "13 Å": 0.51, "15 Å": 0.26}}}, "run_times": ["search of the defect's forms with the learned potential PET-MAD (215 atoms): 323 s on 16 vCPUs (AMD EPYC).", "relaxation with r²SCAN, 7 runs (215 atoms): 51 to 885 s each on 16 vCPUs (AMD EPYC, AMD EPYC 9755, Intel Xeon, Intel Xeon 6975P-C).", "single point with r²SCAN, 4 runs (215 atoms): 232 to 920 s each on 16 vCPUs (AMD EPYC, Intel Xeon, Intel Xeon 6975P-C).", "relaxations with a learned potential, and not DFT (215 atoms): 10 s on one shared H100.", "relaxation with r²SCAN (215 atoms): 14 s on one H100.", "single point with HSE06, 2 runs (215 atoms): 47 to 897 s each on one H200.", "single point with HSE06, 2 runs (215 atoms): 46 s each on one H100.", "relaxation with HSE06, 3 runs (215 atoms): 22 to 26 s each on one H100.", "single point with LAK (215 atoms): 1,353 s on 16 vCPUs (AMD EPYC).", "single point with LAK (215 atoms): 58 s on one H100."]}